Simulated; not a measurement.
{"formula": "Ho3Ag3Ga8", "space_group": "Immm", "property": "plasma frequency and Fermi velocity", "method": {"name": "r²SCAN", "program": "Our DFT code and BoltzTraP2 26.3.1", "known_error": "In our tests on 28 metals, its plasma frequencies missed the measured ones by 13% in the median and were mostly too high, most of all in the magnets Fe and FeSn, at 1.7 and 2.6 times the measured."}, "notes": ["BoltzTraP2 interpolated the bands from 2392 irreducible k-points. The sums over the Fermi surface are at 300 K, without spin–orbit coupling. The plasma frequency is Drude's, unscreened. All electrons are taken to have one mean free path λ, which isn't calculated. Correlations that make electrons heavier are left out.", "The remaining notes are on the crystal's structure and ground state.", "Ho is calculated as trivalent, with its 4f electrons held in the core, so their moment and levels are left out. Its PAW file is pslibrary's, regenerated with an added f projector that was set by agreement with VASP."], "structure": {"cell": {"a": 4.263, "b": 9.476, "c": 12.842}, "sites": [["Ho", "2a", 0, 0, 0], ["Ho", "4i", 0, 0, 0.301], ["Ag", "2d", 0.5, 0, 0.5], ["Ag", "4h", 0, 0.1969, 0.5], ["Ga", "8l", 0, 0.2811, 0.1432], ["Ga", "8l", 0, 0.3696, 0.3408]], "relaxed_in": "r²SCAN", "starting_structure": "a calculated one from the Materials Project"}, "values": {"plasma_frequency_eV": 3.03, "rms_fermi_velocity_1e5_m_per_s": 5.93, "resistivity_times_mean_free_path_1e-16_ohm_m2": 34.0, "lowest_plasma_frequency_eV": 2.35, "highest_plasma_frequency_eV": 3.42, "resistivity_times_mean_free_path_along_best_axis_1e-16_ohm_m2": 28.6, "resistivity_times_mean_free_path_along_worst_axis_1e-16_ohm_m2": 48.5}, "ground_state": {"method": "r²SCAN", "program": "our DFT code", "energy_above_hull_meV_per_atom": 0, "magnetic_order_without_4f_moments": "none"}, "notes_on_the_results": {"notes": ["The plasma frequency is 3.42 eV along a, 3.21 along c and 2.35 along b, with a root mean square of 3.03. On their own k-mesh, these sums have 0.19 states per eV and atom at the Fermi level.", "The resistivity times λ is 28.6 × 10⁻¹⁶ Ω m² along a, 30.6 along c and 48.5 along b, with a harmonic mean of 34.0."]}, "run_times": {"this_property": ["Our DFT code, r²SCAN single point with band energies, 10 runs (14 atoms, 189 k-points): from 10 s (bands at 54 k-points) to 86 s (bands at 1,196 k-points) on 16 vCPUs (AMD EPYC), summing to 6.7 min.", "BoltzTraP2, band interpolation and Boltzmann transport, 5 runs (14 atoms, 5 bands): from 3 s (54 irreducible k-points) to 39 s (2,392 irreducible k-points) on 4 vCPUs (AMD EPYC), summing to 56 s.", "Together these used 1.8 vCPU-hours."]}}